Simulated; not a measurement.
{"formula": "Sc2ZrCu9", "space_group": "R-3m", "property": "plasma frequency and Fermi velocity", "method": {"name": "r²SCAN", "program": "The DFT code and BoltzTraP2 26.3.1", "known_error": "In our tests on 28 metals, its plasma frequencies missed the measured ones by 13% in the median and were mostly too high, most of all in the magnets Fe and FeSn, at 1.7 and 2.6 times the measured."}, "notes": ["BoltzTraP2 interpolated the bands from 968 irreducible k-points. The sums over the Fermi surface are at 300 K, without spin–orbit coupling. The plasma frequency is Drude's, unscreened. All electrons are taken to have one mean free path λ, which isn't calculated. Correlations that make electrons heavier are left out."], "structure": {"cell": {"a": 4.916, "c": 24.275}, "sites": [["Sc", "6c", 0, 0, 0.1408], ["Zr", "3a", 0, 0, 0], ["Cu", "3b", 0, 0, 0.5], ["Cu", "6c", 0, 0, 0.333], ["Cu", "18h", 0.1657, 0.8343, 0.2499]], "relaxed_in": "r²SCAN", "starting_structure": "a calculated one from the Alexandria database"}, "values": {"plasma_frequency_eV": 3.76, "rms_fermi_velocity_1e5_m_per_s": 3.12, "resistivity_times_mean_free_path_1e-16_ohm_m2": 11.7, "lowest_plasma_frequency_eV": 3.74, "highest_plasma_frequency_eV": 3.77, "resistivity_times_mean_free_path_along_best_axis_1e-16_ohm_m2": 11.1, "resistivity_times_mean_free_path_along_worst_axis_1e-16_ohm_m2": 13.2}, "ground_state": {"method": "r²SCAN", "program": "dft", "energy_above_hull_meV_per_atom": 50, "magnetic_order": "none"}, "notes_on_the_results": {"notes": ["The plasma frequency is 3.77 eV in the ab plane and 3.74 along c, with a root mean square of 3.76. On their own k-mesh, these sums have 0.78 states per eV and atom at the Fermi level.", "The resistivity times λ is 11.1 × 10⁻¹⁶ Ω m² in the ab plane and 13.2 along c, with a harmonic mean of 11.7."]}, "run_times": {"this_property": ["r²SCAN single point with band energies (12 atoms, 256 k-points, bands at 58 k-points): 23 s on 4 vCPUs (Intel Xeon).", "r²SCAN single point with band energies, 7 runs (12 atoms, 256 k-points): from 11 s (bands at 396 k-points) to 44 s (bands at 484 k-points) on 16 vCPUs, summing to 3.0 min.", "BoltzTraP2, band interpolation and Boltzmann transport, 4 runs (12 atoms, 8 bands): from 3 s (58 irreducible k-points) to 7 s (968 irreducible k-points) on 4 vCPUs (AMD EPYC), summing to 16 s.", "Together these used 50 vCPU-minutes."]}}